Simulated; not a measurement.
{"formula": "AgAu3In", "space_group": "P2_1/m", "property": "Mössbauer parameters", "of": {"nucleus": "197Au"}, "method": {"name": "r²SCAN", "program": "dft", "known_error": "Those of linear gold(I) were 11 to 38% too small, and those of square-planar gold(III) up to 1.9 mm/s off, most of all where the measured one is near zero."}, "notes": ["Spin–orbit coupling is left out, which can move the gradients at and beside Au and In. In our tests it moved some heavy elements' by next to nothing, and Bi's in Bi₂Se₃ by over half."], "caution": "Some of these results are doubtful; see the notes after them.", "structure": {"cell": {"a": 5.138, "b": 4.882, "c": 7.725, "beta": 109.64}, "sites": [["Ag", "2e", 0.2415, 0.25, 0.1835], ["Au", "2e", 0.0554, 0.25, 0.7882], ["Au", "2e", 0.4516, 0.25, 0.5897], ["Au", "2e", 0.6563, 0.25, 0.9897], ["In", "2e", 0.8324, 0.25, 0.3816]], "relaxed_in": "r²SCAN", "starting_structure": "a calculated one from the Alexandria database"}, "values": {"sites": {"Au1": {"isomer_shift_mm_per_s": null, "quadrupole_splitting_mm_per_s": -0.89, "Vzz_1e21_V_per_m2": -8.2, "asymmetry": 0.33, "Vzz_axis": "at 72° to its shortest bond (to Ag)"}, "Au2": {"isomer_shift_mm_per_s": null, "quadrupole_splitting_mm_per_s": -0.62, "Vzz_1e21_V_per_m2": -5.84, "asymmetry": 0.04, "Vzz_axis": "at 65° to its shortest bond (to In)"}, "Au3": {"isomer_shift_mm_per_s": null, "quadrupole_splitting_mm_per_s": -0.38, "Vzz_1e21_V_per_m2": -3.56, "asymmetry": 0.14, "Vzz_axis": "along a"}}}, "ground_state": {"method": "r²SCAN", "program": "dft", "energy_above_hull_meV_per_atom": 40, "magnetic_order": "none"}, "notes_on_the_results": {"notes": ["The parameters are for atoms at rest. Velocities are for the γ ray of 77.3 keV. The splitting has the sign of eQVzz, for the ground level's tabulated quadrupole moment Q of +547 mb (Stone, IAEA, INDC(NDS)-0833, 2021). A site's number counts its element's sites in the structure's order.", "At Au1 the isomer shift comes out as +0.58 mm/s.", "At Au2 the isomer shift comes out as +0.91 mm/s.", "At Au2, a coarser mesh of k-points changes the quadrupole splitting by 0.05 mm/s.", "At Au3 the isomer shift comes out as +0.13 mm/s.", "At Au3, a coarser mesh of k-points changes the quadrupole splitting by 0.02 mm/s.", "By Löwdin's projections in the DFT code, Au1's d orbitals hold 9.74 electrons, and dxy + dx²−y² − (dxz + dyz)/2 − dz² is −0.02, with z along the axis of Vzz; Au2's d orbitals hold 9.72 electrons, and dxy + dx²−y² − (dxz + dyz)/2 − dz² is 0.00, with z along the axis of Vzz; Au3's d orbitals hold 9.77 electrons, and dxy + dx²−y² − (dxz + dyz)/2 − dz² is −0.02, with z along the axis of Vzz. These counts move charge from anions to cations, so they compare only between sites with like neighbours, and to about 0.03 electron. A positive imbalance makes Vzz more positive, but uneven p orbitals, which aren't counted, often outweigh it.", "The isomer shift is against a source in Pt, from the density at the nucleus by a straight line that is fitted to the measured shifts of 12 sites. It misses those by nearly a fifth of their range, so the shift isn't given as a value."]}, "run_times": {"this_property": ["r²SCAN single point with electric field gradients (10 atoms, 2,160 k-points): 44 s on 16 vCPUs (Intel Xeon).", "r²SCAN single point with electric field gradients on a coarser k-mesh as a check (10 atoms, 1,050 k-points): 50 s on 16 vCPUs (Intel Xeon).", "r²SCAN single point (10 atoms, 490 k-points): 13 s on 16 vCPUs (AMD EPYC).", "Together these used 29 vCPU-minutes."]}}